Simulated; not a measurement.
{"formula": "AgGaO2", "space_group": "R3m", "property": "Raman spectrum", "method": {"name": "harmonic modes at Γ, from force constants, Born charges and Raman tensors by perturbation theory in r²SCAN, with Placzek's formula for a powder's areas at 532 nm and 300 K, off resonance", "program": "The DFT code, with our own scripts for the modes, their symmetries and their areas", "known_error": "In our tests on 40 insulators, half of 110 measured Raman lines were met within 1.4%, and nine in ten within 7%; none of those crystals had an imaginary mode at Γ."}, "notes": ["Strongest means of largest area. Widths aren't calculated, and a narrow line may stand taller.", "A mode whose frequency is imaginary or zero has no Raman strength.", "Only a few kinds of bond are examined in naming a mode's motion, so it may also stretch others.", "A negative frequency is an imaginary one.", "Stability away from Γ wasn't calculated.", "The remaining notes are on the crystal's structure and ground state.", "r²SCAN puts Cu's and Ag's filled d levels too high, so such a compound's gap is typically 0.8 to 1.5 eV too narrow, and can close."], "caution": "Some of these results are doubtful; see the notes after them.", "values": {"lines_allowed_by_symmetry": 6, "strongest_line_cm-1": null, "strongest_line_percent_of_area": null, "strongest_line_efficiency_1e-9_per_cm_per_sr": null, "total_efficiency_1e-9_per_cm_per_sr": null, "lines": [{"frequency_cm-1": -54, "symmetry": "E", "area_percent_of_strongest": null, "kinetic_energy_and_motion": "Ag 49%, Ga 34%, O 17%"}, {"frequency_cm-1": 238, "symmetry": "A1", "area_percent_of_strongest": null, "kinetic_energy_and_motion": "Ag 48%, Ga 37%, O 15%"}, {"frequency_cm-1": 313, "symmetry": "E", "area_percent_of_strongest": null, "kinetic_energy_and_motion": "O 81%, Ga 19%; stretches Ga–O"}, {"frequency_cm-1": 386, "symmetry": "E", "area_percent_of_strongest": null, "kinetic_energy_and_motion": "O 86%; stretches Ga–O"}, {"frequency_cm-1": 464, "symmetry": "A1", "area_percent_of_strongest": null, "kinetic_energy_and_motion": "O 71%, Ga 29%; stretches Ga–O"}, {"frequency_cm-1": 622, "symmetry": "A1", "area_percent_of_strongest": null, "kinetic_energy_and_motion": "O 99%"}], "optical_modes_by_where_symmetry_allows_them": {"Raman and infrared": "3A1 + 3E"}, "mean_electronic_permittivity": 5.58}, "structure": {"cell": {"a": 2.959, "c": 18.361}, "sites": [["Ag", "3a", 0, 0, 0], ["Ga", "3a", 0, 0, 0.162], ["O", "3a", 0, 0, 0.4366], ["O", "3a", 0, 0, 0.8821]], "relaxed_in": "r²SCAN", "starting_structure": "a calculated one from the Alexandria database"}, "ground_state": {"method": "r²SCAN", "program": "dft", "energy_above_hull_meV_per_atom": 81, "magnetic_order": "none"}, "notes_on_the_results": {"notes": ["By the unsettled areas, the line of largest area above 50 cm⁻¹, at 622 cm⁻¹ and of symmetry A1, has an efficiency of 235 × 10⁻⁹ per cm and steradian, and 71% of the area of all the transverse lines above 50 cm⁻¹. Together, they have 330 × 10⁻⁹ per cm and steradian.", "No strongest line or area counts as a value, since the structure is unstable as calculated.", "In the vibration at 622 cm⁻¹, with the largest move of an atom taken as 0.1 Å, the first-order changes of length include +0.03 to +0.05 Å for Ga–O (1.97 to 2.02 Å long, and changing most at 1.97) and −0.10 to −0.04 Å for Ag–O (2.16 to 2.55 Å long, and changing most at 2.16).", "For the three strongest lines by the unsettled areas, the sites with at least 15% of the kinetic energy are: O2 (72%) and O1 (27%) in the A1 line at 622 cm⁻¹; Ag (48%) and Ga (37%) in the A1 line at 238 cm⁻¹; O1 (81%) and Ga (19%) in the E line at 313 cm⁻¹. An element's sites are numbered in the structure's order.", "With a least direct gap of only 1.65 eV in r²SCAN, the Raman strengths are rough, and in our test a gap of 1.2 eV gave ZnO the wrong strongest line. They grow fast as a gap narrows, so any error in the gap shows in them, and a laser of 2.33 eV that is near the real gap, or above it, gives other strengths, by resonance.", "An imaginary frequency means that in r²SCAN the crystal would distort along that vibration. Moving the atoms along the vibration at 54i cm⁻¹ would lower the space group to Cm, or further, depending on how its components are combined.", "Polar modes are given at their transverse frequencies, with only the Raman area that is scattered within about 15 cm⁻¹ of those. Their longitudinal and oblique waves scatter at other frequencies, up to 654 cm⁻¹, and are left out of the lines, the total and the shares.", "The remaining notes are on the crystal's structure and ground state.", "The crystal lies 81 meV per atom above another structure of this formula, one from the Materials Project in space group P6_3/mmc."]}, "run_times": {"this_property": ["r²SCAN DFPT Γ-point phonons, permittivity and Born charges with their ground state (4 atoms, 432 k-points, further k-points of its own for the field's response): 43 s on 4 vCPUs (Intel Xeon).", "r²SCAN DFPT Raman tensors and χ⁽²⁾ with their ground state (4 atoms, 8×8×8 k-mesh, 12×12×12 k-mesh for the density and further k-points of its own for the field's response): 1.7 min on 16 vCPUs (Intel Xeon).", "Together these used 30 vCPU-minutes."]}}